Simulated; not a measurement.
{"formula": "Fe2IrSi", "space_group": "P4mm", "property": "Mössbauer parameters", "of": {"nucleus": "193Ir"}, "method": {"name": "r²SCAN", "program": "dft", "known_error": "These runs use the DFT code's usual PAW data, as the ground state did."}, "notes": ["The hyperfine field rests on the calculated magnetic order, leaves out its orbital and dipolar parts, which can be as large, and isn't given as a value. It has hardly been tested at this nucleus, and may be several times off.", "Spin–orbit coupling is left out, which can move the gradients at and beside Ir. In our tests it moved some heavy elements' by next to nothing, and Bi's in Bi₂Se₃ by over half.", "The gradients are those of the magnetic state, whose order, uneven filling of the orbitals or slight distortion can give a site a gradient or an asymmetry that the structure's symmetry forbids.", "The remaining notes are on the crystal's structure and ground state.", "r²SCAN puts the magnetic metals Cr, Fe and Co too low in energy beside many of their compounds, so one that has been made can seem unstable, most of all where that element is among its competing phases.", "r²SCAN can give a metal moments that are too large, or that the real one lacks, and can choose the wrong order."], "structure": {"cell": {"a": 2.894, "c": 5.769}, "sites": [["Fe", "1a", 0, 0, 0], ["Fe", "1b", 0.5, 0.5, 0.2266], ["Ir", "1a", 0, 0, 0.5207], ["Si", "1b", 0.5, 0.5, 0.7726]], "relaxed_in": "r²SCAN", "starting_structure": "a calculated one from the Alexandria database"}, "values": {"sites": {"Ir": {"isomer_shift_mm_per_s": -0.28, "quadrupole_splitting_mm_per_s": -1.2, "Vzz_1e21_V_per_m2": -7.79, "asymmetry": 0, "Vzz_axis": "along c (towards a neighbouring Fe)", "contact_hyperfine_field_T": null}}}, "ground_state": {"method": "r²SCAN", "program": "dft", "energy_above_hull_meV_per_atom": 78, "magnetic_order": "ferromagnetic"}, "notes_on_the_results": {"notes": ["The parameters are for atoms at rest. Velocities are for the γ ray of 73 keV. The splitting has the sign of eQVzz, for the ground level's tabulated quadrupole moment Q of +751 mb (Stone, IAEA, INDC(NDS)-0833, 2021).", "At Ir the calculation gives a contact hyperfine field of −67.9 T, counted as positive along the crystal's net spin moment.", "By Löwdin's projections in the DFT code, Ir's d orbitals hold 8.15 electrons, and dxy + dx²−y² − (dxz + dyz)/2 − dz² is −0.06, with z along the axis of Vzz. These counts move charge from anions to cations, so they compare only between sites with like neighbours, and to about 0.03 electron. A positive imbalance makes Vzz more positive, but uneven p orbitals, which aren't counted, often outweigh it.", "The isomer shift is against Ir metal, from the density at the nucleus by a straight line that is fitted to the measured shifts of 7 sites. So few sites make the known error itself unsure, and five of them are complex ions, which we calculated in salts of our own choice.", "The remaining notes are on the crystal's structure and ground state.", "The crystal lies 78 meV per atom above another structure of this formula, one from our own calculations in space group P4/nmm."]}, "run_times": {"this_property": ["r²SCAN single point with electric field gradients (4 atoms, 20,384 k-points, spin-polarised): 35 s on 16 vCPUs (AMD EPYC).", "r²SCAN single point with electric field gradients on a coarser k-mesh as a check (4 atoms, 7,840 k-points, spin-polarised): 2.5 min on 4 vCPUs (Intel Xeon).", "r²SCAN single point (4 atoms, 4,096 k-points, spin-polarised): 2.8 min on 4 vCPUs (Intel Xeon).", "Together these used 30 vCPU-minutes."]}}